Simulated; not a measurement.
{"property": "core-level binding energies and their shifts (XPS)", "surface": "bare RuAl(110)", "species": "iPrOH (isopropanol), adsorbed whole. Its O is bonded to 1 Ru of the surface.", "structure_from": "r²SCAN+rVV10 in our DFT code relaxed it, after a search with a learned potential. It's the lowest structure found in which the adsorbate stays whole, and its reactions, which may lead lower, weren't searched for. In that functional it lies at -1.01 eV from the clean slab and the free adsorbate.", "series": ["Core levels after adsorption of water and the alcohols, ROH, on bare RuAl(110), changing the group R", "Core levels after adsorption of iPrOH on bare silicides and aluminides, changing the compound"], "slab": "The slab was cut from the bulk crystal, with 4 atomic layers. The lowest 2 are held at the bulk's places. Here its cell has 32 Ru, 32 Al, 3 C, O and 8 H in all, on 1.00 nm², which makes 1.00 of the added species per nm².", "definition": "A binding energy is the energy that takes one electron out of that atom's core shell, with the other electrons relaxed and the nuclei held, as in the main line of an X-ray photoelectron spectrum (XPS). It counts from the Fermi level. For a shift from a gas, the clean face's work function is added. A shift is this line less the other, so that a positive one is a higher binding energy. Its initial-state part is the change in the depth of the shell's Kohn–Sham level without a hole, and its final-state part is the rest, which is negative where the hole is better screened. Satellites, multiplets and vibrations are left out.", "method": "Plane-wave PAW DFT in VASP 6.6.1, in r²SCAN, RPBE and PBEsol, all on that one structure, with a cutoff of 450 eV, real-space projectors, Gaussian smearing of 0.15 eV, a Γ-centred 3×3 mesh, and the Coulomb kernel cut off across the vacuum. The PAW files are Ru, Al_GW, C, O and H. Each energy is the difference of two self-consistent total energies, with and without the hole (ΔSCF). The hole is spherical and has no spin, and the rest of the core is frozen. The runs have no spin. The electron goes to the Fermi level. Our own classical correction, for a charge and its mirror image with the calculated dipole, takes out the repulsion of the hole's periodic images. Charges are Bader's, from critic2, and count the hole's own. They're only a rough guide to a shift, since a hole makes its atom's basin swell, and the border between two atoms of one element moves easily. So a species' gain of Bader electrons overstates what the hole draws from the slab, most of all where its atom is bonded to the surface. A bond here is a distance within about 0.4 Å of the sum of two covalent radii.", "scale": "The calculation gives only differences, so each functional is made to match one measured line of each element, which no shift depends on: O 1s at 539.9 eV in H2O gas (as given by Ozaki et al., 2016); C 1s at 290.84 eV in CH4 gas (as given by Wang and Chong, 2025); Ru 3d5/2 at 280 eV from the Fermi level in ruthenium (as given by the X-Ray Data Booklet); Al 2p3/2 at 72.7 eV from the Fermi level in aluminium (as given by Preobrajenski et al., 2021).", "known_errors": "Our lab check was on faces of metals, clean and with atoms or small molecules. r²SCAN missed 19 measured shifts of the substrate's own top atoms by 0.07 eV on average, or 20% of their mean size (RPBE by 0.06 eV and PBEsol by 0.06 eV), and by 0.1 at most, and had the right sign in 15 of the 15 of 0.2 eV or more. It missed 34 binding energies by 0.20 eV on average, or 0.05% (RPBE by 0.26 eV and PBEsol by 0.27 eV), and by 0.7 at most. In a change of those from one species or surface to another it missed by 0.29 eV, or 23% of the changes' mean size. That met our own marks. It had no case like this one, with such a species on this sort of substrate, so these values' errors may be larger. The scale of Ru and Al is set in a metallic crystal, and carries over to other materials less well. On such scales r²SCAN's binding energies of gases were off from measurements by -0.1 to +0.1 eV for Sn, -1.2 to -0.3 eV for Ti, -1.1 to -0.3 eV for Cr, +0.3 to +0.4 eV for Fe and +0.2 to +0.9 eV for Co (at most 0.3%), and no other element was tested. A distance between such a line and another element's has that error too, and shifts between like compounds should be surer. On the molecules by which we chose the PAW files, r²SCAN's shifts differed on average from those of all-electron PySCF, whose whole core relaxes, by 0.03 eV for O (2%; 8 molecules; 0.05 eV in the final-state part alone), 0.05 eV for C (1%; 10 molecules; 0.03 eV in the final-state part alone), 0.34 eV for Ru (5%; 3 molecules; 0.07 eV in the final-state part alone) and 0.15 eV for Al (6%; 6 molecules; 0.09 eV in the final-state part alone). In tests on Al, Cu or Ru, a line moved by 0.02 eV on average and 0.07 at most with the holes twice as far apart, at the same coverage (6 holes, in PBEsol); by 0.01 eV on average and 0.02 at most with a finer k-mesh (6 holes, in PBEsol); by 0.04 eV on average and 0.14 at most with a cutoff of 600 eV and exact projectors (6 holes, in r²SCAN). At the top of a tall species the holes' distance moved one by 0.11 eV. No thicker slab of a metal was tested. No shift of a surface species from a free molecule was checked against measurements, and such a one also has the error of the face's vacuum level. The lines are for this coverage, and include the field of the species in the other cells. In three PBEsol tests outside metals, a quarter of the coverage moved a line by 0.14 to 0.37 eV, or 14 to 27% of the species' change to the vacuum level. A line also depends on its structure: bonds 0.02 Å shorter moved one molecule's Hf 4f by 0.22 eV.", "substrate": {"about": "Its own lines are of a hole in a supercell of 128 atoms of the bulk crystal, at the slab's calculated lattice. The scales' crystals have lattices of their own, so even a pure metal's line can differ a little from the one that sets its scale.", "binding_energy_eV": {"Ru 3d5/2": {"r²SCAN": 278.67, "RPBE": 278.71, "PBEsol": 278.68}, "Al 2p3/2": {"r²SCAN": 71.62, "RPBE": 71.71, "PBEsol": 71.67}}, "clean_face's_work_function_eV": {"r²SCAN": 4.75, "RPBE": 4.58, "PBEsol": 4.8}, "work_function_with_the_species_in_r²SCAN_eV": 3.74}, "lines": [{"line": "O 1s", "atom": "O1", "which_is": "O in iPrOH, bonded to H and C, and to Ru of the surface", "atoms_like_it_with_itself": 1, "bond_lengths_ang": {"H": [0.97], "C": [1.46], "surface Ru": [2.26]}, "height_over_the_clean_face's_outermost_heavy_atom_ang": 2.4, "binding_energy_eV": {"r²SCAN": 533.1, "RPBE": 533.08, "PBEsol": 533.13}, "shifts": [{"from": "free iPrOH's O bonded to H and C", "eV": {"r²SCAN": -0.65, "RPBE": -0.8, "PBEsol": -0.63}, "initial-state_part_in_r²SCAN_eV": 2.3, "final-state_part_in_r²SCAN_eV": -2.95}], "in_r²SCAN": {"bader_charge_without_and_with_the_hole_e": [-1.19, -0.84], "species'_gain_of_bader_electrons_with_the_hole": 0.41, "correction_for_the_hole's_images_already_included_eV": -0.05}}, {"line": "C 1s", "atom": "C2", "which_is": "C in iPrOH, bonded to H, O and 2 C", "atoms_like_it_with_itself": 1, "bond_lengths_ang": {"H": [1.1], "O": [1.46], "C": [1.51, 1.51]}, "height_over_the_clean_face's_outermost_heavy_atom_ang": 3.2, "binding_energy_eV": {"r²SCAN": 286.8, "RPBE": 286.74, "PBEsol": 286.76}, "shifts": [{"from": "free iPrOH's C bonded to H, O and 2 C", "eV": {"r²SCAN": -0.7, "RPBE": -0.85, "PBEsol": -0.75}, "initial-state_part_in_r²SCAN_eV": 1.47, "final-state_part_in_r²SCAN_eV": -2.17}], "in_r²SCAN": {"bader_charge_without_and_with_the_hole_e": [0.45, -0.61], "species'_gain_of_bader_electrons_with_the_hole": 0.39, "correction_for_the_hole's_images_already_included_eV": -0.12}}, {"line": "C 1s", "atom": "C3", "which_is": "C in iPrOH, bonded to 3 H and C", "atoms_like_it_with_itself": 2, "bond_lengths_ang": {"H": [1.09, 1.09, 1.11], "C": [1.51]}, "height_over_the_clean_face's_outermost_heavy_atom_ang": 3.2, "binding_energy_eV": {"r²SCAN": 284.79, "RPBE": 284.8, "PBEsol": 284.74}, "shifts": [{"from": "free iPrOH's C bonded to 3 H and C", "eV": {"r²SCAN": -1.02, "RPBE": -1.15, "PBEsol": -1.05}, "initial-state_part_in_r²SCAN_eV": 1.41, "final-state_part_in_r²SCAN_eV": -2.43}], "in_r²SCAN": {"bader_charge_without_and_with_the_hole_e": [0.04, -1.11], "species'_gain_of_bader_electrons_with_the_hole": 0.34, "range_of_the_like_atoms'_initial-state_shifts_from_this_one_eV": [0.0, 0.09], "correction_for_the_hole's_images_already_included_eV": -0.11}}, {"line": "Ru 3d5/2", "atom": "Ru4", "which_is": "surface Ru bonded to 6 Al and 4 Ru, and to O of the species", "atoms_like_it_with_itself": 1, "bond_lengths_ang": {"Al": [2.58, 2.59, 2.59, 2.59, 2.62, 2.64], "Ru": [2.97, 3.03, 3.04, 3.04], "species O": [2.26]}, "height_over_the_clean_face's_outermost_heavy_atom_ang": 0.1, "binding_energy_eV": {"r²SCAN": 278.79, "RPBE": 278.81, "PBEsol": 278.81}, "shifts": [{"from": "the substrate's own line", "eV": {"r²SCAN": 0.13, "RPBE": 0.1, "PBEsol": 0.13}, "initial-state_part_in_r²SCAN_eV": 0.27, "final-state_part_in_r²SCAN_eV": -0.14}], "in_r²SCAN": {"bader_charge_without_and_with_the_hole_e": [-1.53, -1.38], "correction_for_the_hole's_images_already_included_eV": 0.0}}], "agreement_of_the_functionals": {"shifts_whose_sign_they_agree_on": 4, "shifts_whose_sign_they_disagree_on": 0, "their_mean_span": "0.12 eV, or 19% of the shifts' mean size"}, "clean_face's_top_atoms'_binding_energies_in_r²SCAN_eV": ["Ru bonded to 6 Al and 4 Ru, 0.0 Å deep: 278.53", "Ru bonded to 8 Al and 6 Ru, 2.1 Å deep: 278.81"], "structure": {"about": "In Å, with z along the outward normal. The atoms with lines are numbered, and the rest of the species and the slab's nearest atoms follow.", "cell_ang": [[11.907, 0.0, 0.0], [-5.954, 8.42, 0.0], [0.0, 0.0, 22.0]], "atoms": ["O1 0.00 0.00 0.00", "C2 0.86 0.78 0.88", "C3 2.23 0.14 0.85", "Ru4 0.03 0.03 -2.26", "C 0.25 0.80 2.26", "H 2.18 -0.90 1.19", "H 2.65 0.15 -0.17", "H 2.92 0.70 1.48", "H 0.92 1.80 0.48", "H -0.75 1.25 2.24", "H 0.17 -0.22 2.66", "H 0.86 1.39 2.94", "H -0.92 0.26 0.16", "Ru 2.99 0.03 -2.36", "Al -1.48 -2.06 -2.38", "Al -1.48 2.13 -2.38", "Al 1.50 -2.09 -2.39", "Al 1.50 2.15 -2.41", "Al 1.49 0.03 -4.44", "Al -1.46 0.03 -4.44", "Ru -3.00 0.03 -2.38", "Ru 0.01 -2.07 -4.46", "Ru 0.01 2.13 -4.46", "Al 4.48 2.13 -2.37"]}, "run_times": ["the ground state of a slab in VASP, in PBEsol and then RPBE and then r²SCAN (76 atoms): 704 s on 16 vCPUs (Intel Xeon).", "a core hole of a slab in VASP, in PBEsol and then RPBE and then r²SCAN, 4 runs (76 atoms): 1,004 to 1,145 s each on 16 vCPUs (AMD EPYC, Intel Xeon)."]}